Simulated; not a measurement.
{"formula": "BaCuScSe3", "space_group": "P2_1/m", "property": "band gap", "method": {"name": "HSE06, without phonons or spin–orbit coupling, but for the values that name the coupling", "program": "dft", "known_error": "In our tests on 80 compounds of Cu or Ag, HSE06 missed the measured gap by 0.35 eV on average, and was usually too narrow."}, "notes": ["Coordinates of k are in the reciprocal axes of the conventional cell."], "caution": "The crystal's structure or ground state is in some doubt; see the notes after the results.", "structure": {"cell": {"a": 8.451, "b": 4.032, "c": 9.115, "beta": 107.44}, "sites": [["Ba", "2e", 0.2074, 0.25, 0.2523], ["Cu", "2e", 0.0791, 0.25, 0.5897], ["Sc", "2e", 0.6779, 0.25, 0.155], ["Se", "2e", 0.1117, 0.25, 0.8658], ["Se", "2e", 0.5411, 0.25, 0.8435], ["Se", "2e", 0.7726, 0.25, 0.4621]], "relaxed_in": "r²SCAN+rVV10", "starting_structure": "a calculated one from the Open Quantum Materials Database"}, "values": {"band_gap_eV": 1.24, "gap_type": "direct", "valence_top_at": "Γ", "conduction_bottom_at": "Γ", "least_direct_gap_eV": 1.24, "band_gap_with_spin_orbit_eV": 1.22}, "ground_state": {"method": "r²SCAN+rVV10", "program": "dft", "energy_above_hull_meV_per_atom": 27, "band_gap_eV": 0.57, "magnetic_order": "none"}, "notes_on_the_results": {"notes": ["The conduction bands are as low at the zone-boundary point k = (0, 0, 0.5), to within 0.01 eV.", "The gap with spin–orbit coupling is HSE06's, less the 0.02 eV that the coupling takes from the gap in r²SCAN on this structure.", "The remaining notes are on the crystal's structure and ground state.", "The crystal lies 27 meV per atom above another structure of this formula, one from OQMD in space group Cmcm."]}, "run_times": {"this_property": ["HSE06 single point with band energies (12 atoms, 48 k-points, bands at 2 k-points): 29 s on 16 vCPUs (AMD EPYC).", "r²SCAN single point, 2 runs (12 atoms): 11 s (36 k-points) and 22 s (144 k-points) on 4 vCPUs (AMD EPYC).", "r²SCAN single point with band energies (12 atoms, 72 k-points, bands at 138 k-points): 13 s on 16 vCPUs (AMD EPYC).", "r²SCAN single point with band energies, 2 runs (12 atoms, 72 k-points): 15 s (bands at 10 k-points) and 21 s (bands at 32 k-points) on 4 vCPUs (AMD EPYC).", "r²SCAN+SOC single point with band energies (12 atoms, 48 k-points, with a search for the band edges over many further k-points): 24 s on 16 vCPUs (AMD EPYC).", "Together these used 22 vCPU-minutes.", "Of these, the runs added for a study of the band edges with spin–orbit coupling (methods run: r²SCAN, r²SCAN+SOC) used 14 vCPU-minutes.", "A calculation may also rest on runs that weren't added for it."]}}